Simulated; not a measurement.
{"formula": "BiGaO3", "space_group": "Pcca", "property": "core-level binding energy in X-ray photoemission", "of": {"line": "O 1s"}, "method": {"name": "HSE06 without the valence electrons' spin–orbit coupling, with a core electron taken out of one atom in a supercell of 80 atoms, and the valence electrons relaxed (ΔSCF)", "program": "dft", "known_error": "In our tests without moments, this calculation in HSE06 missed 25 measured lines of B to Ti by 0.45 eV on average, mostly on the low side."}, "notes": ["The hole leaves the supercell charged. The DFT code adds 0.42 eV for its periodic images, with the electrons' permittivity of 4.5 to 5.1 that it gives in r²SCAN.", "Counted from the valence band's top, an energy tells as much of that top as of the atom's charge, and a spectrum that is counted from the Fermi level would lie higher.", "The sites of O are numbered as the structure lists them, and a value without a site is the mean over its atoms.", "The energies are the calculation's own, with no measured line to set their scale. In the supercell, the DFT code's search for a lower state of the electrons was off. Satellites, vibrations and surfaces are left out.", "The remaining notes are on the crystal's structure and ground state.", "The measured crystal that matches it was made under high pressure, and may be only metastable at normal pressure.", "With spin–orbit coupling a gap in r²SCAN is usually too narrow, so it needn't be nearer the real one than the gap without."], "caution": "The crystal's structure or ground state is in some doubt; see the notes after the results.", "values": {"binding_energy_from_the_valence_band_top_eV": 527.37, "binding_energy_from_the_valence_band_top_by_site_eV": {"O1": 527.27, "O2": 527.42}, "counted_from": "the valence band's top"}, "structure": {"cell": {"a": 5.432, "b": 5.141, "c": 9.967}, "sites": [["Bi", "4d", 0.25, 0, 0.1106], ["Ga", "4e", 0.25, 0.5, 0.3574], ["O", "4c", 0, 0.3625, 0.25], ["O", "8f", 0.0972, 0.2311, 0.9479]], "relaxed_in": "r²SCAN", "starting_structure": "a measured one from the Crystallography Open Database"}, "ground_state": {"method": "r²SCAN", "program": "dft", "energy_above_hull_meV_per_atom": 16, "magnetic_order": "none"}, "notes_on_the_results": {"notes": ["The same calculation in plain r²SCAN gives a mean of 528.59 eV. Part of that difference is the core's own, and alike in all of the element's crystals.", "The energies include +0.06 eV, by which a finer search of the k-points moves their zero in the ground state's own functional.", "The remaining notes are on the crystal's structure and ground state.", "Only estimates put some other structures of this formula higher, so one may still be lower. They rest partly on a stored DFT result in the DFT code's r²SCAN+rVV10, shifted by a fit to the scale of the DFT code's r²SCAN, and partly on a structure that a learned potential relaxed, and DFT didn't.", "Without spin–orbit coupling, a wide gap in r²SCAN of an oxide of Bi is typically within about 10% of the measured edge of absorption."]}, "run_times": {"this_property": ["HSE06 single point (20 atoms, 16 k-points): 31 s on 16 vCPUs (AMD EPYC).", "r²SCAN DFPT permittivity and Born charges with their ground state (20 atoms, 64 k-points, 240-point k-mesh for the field's response in a reduced basis): 2.8 min on 16 vCPUs (AMD EPYC).", "pydefect, image-charge correction: 2 s on 4 vCPUs (Intel Xeon).", "HSE06 ΔSCF core-level binding energy from a ground state and a spin-polarised core-hole run, 2 runs (80 atoms, 4 k-points): 12 to 21 min each on 32 vCPUs (AMD EPYC).", "r²SCAN single point (20 atoms, 16 k-points): 5 s on 4 vCPUs (AMD EPYC).", "r²SCAN ΔSCF core-level binding energy from a ground state and a spin-polarised core-hole run, 2 runs (80 atoms, 4 k-points): 47 s to 3.1 min each on 16 vCPUs.", "Together these used 19 vCPU-hours."]}}